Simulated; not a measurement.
{"material": "amorphous HfO₂", "defect": "Cd in place of Hf", "method": "These results are calculated by density functional theory, in the hybrid HSE06 unless a key names another functional. The film is modelled by 6 periodic cells, with no surface, which were chosen from 12 for a low energy and a wide gap. First the learned potential PET-MAD-S 1.6 quenched them from the melt at about 70 K/ps, with springs to keep hot anions from pairing. r²SCAN then aged each by keeping whichever of over 100 local disturbances lowered it, and r²SCAN+rVV10 relaxed it to zero stress. Plain r²SCAN then relaxed its atoms once more. Each site is a random Hf atom of a cell. The film only relaxes about the defect, and isn't melted or annealed with it, so an impurity that was there during growth may be bonded otherwise. Our plane-wave PAW DFT code relaxed each charge at fixed volume and spin, first in r²SCAN (500 eV) from distorted starts and from the neighbouring charges' structures, and then in HSE06 (450 eV) from the best of those, at Γ. Spin–orbit coupling and zero-point motion are left out. Charged cells have Kumagai and Oba's correction, and vertical levels that of Gake et al., both in our own code, with the film's dielectric constants from perturbation theory in r²SCAN, at Γ in one to three of its cells.", "known_error": "In our tests, mostly on vacancies, H and main-group guests in oxides and nitrides, a site's thermodynamic level in HSE06 moved by 0.05 eV in VASP at the same structures (root mean square), by 0.2 in a cell four times as large, and by 0.2 with 60% more starts, which moved a mean of six sites by 0.1. Most hardly moved, and a few by 1 eV or more. Those starts moved HSE06's vertical levels by 0.4 eV, and formation energies in both HSE06 and r²SCAN by 0.2, apart from two sites in Si₃N₄. Where we compared them, HSE06's gaps of such cells lay from about 1.5 eV under measured ones (SiO₂ and AlN) to about 1 over (Nb₂O₅), so whether a level near an edge is in a real film's gap isn't settled.", "check_against_measurements": "In HSE06, eleven vertical levels in amorphous oxides were 0.9 eV from measured absorption, photoemission and detrapping energies (root mean square), which misses our bar of 0.6, though an absorption also has the attraction that these leave out. The error in a change was 1.2 eV, against 2.1 for predicting none. HSE06's thermodynamic levels in two silicate glasses failed against redox potentials in melts: under 80% of pairs were in order, and changes were worse than predicting none. A melt compensates each charge and these cells don't, and the errors follow the defect's charge, by about 1 eV for each unit.", "definitions": "A level is the Fermi level at which two relaxed charges are equal in energy, whatever barrier lies between them. A vertical level keeps the atoms of its first charge, and has no attraction between electron and hole. Each method's edges are its own highest filled and lowest empty levels of the same cell with nothing added. They can be tail states, and they and the film's own traps can lie on the miscoordinated atoms that a fast quench leaves. U is the level at which a charge gains an electron less that at which it loses one. It is given only at sites where every carrier is on or beside the defect, and the spin on the Cd changes in both steps with no bond between anions made or broken, so its mean needn't be the difference of the mean levels. A carrier counts as spread if under about half of it lies in a sphere of 15 atoms' volume. So small a cell can't hold a shallow, hydrogen-like state. A state with no unpaired electron is spin-restricted. Each method has its own state of each charge, which is the lowest that it found, except that one with a spread carrier has to be 0.7 eV lower to count, and one with a carrier trapped elsewhere 0.5 eV. Charges that weren't tried can be lower, as the film itself can trap further carriers. A bond is any contact within 0.45 Å of the covalent radii's sum that no third atom bridges at over 80°. Formation energies have the Fermi level at the method's own valence edge, and exchange atoms with hcp Cd and hcp Hf. They leave out what the glass itself gained, where undoing the defect shows a gain. If the Cd held all the change, its formal valence would be the charge plus 4. An atom's spin or share is that in its Voronoi cell.", "charges_tried": ["0", "−1", "−2"], "site": "2 of 6", "place_angstrom": [5.94, 4.17, 10.67], "bonds_of_the_Hf_that_was_there_in_r2scan": "O at 2.04, O at 2.10, O at 2.12, O at 2.14, O at 2.16, O at 2.18, O at 2.23 Å", "the_host_cells_atoms_by_number_of_bonds_in_r2scan": {"Hf": {"6": 9, "7": 20, "8": 6, "9": 1}, "O": {"2": 1, "3": 37, "4": 32, "5": 2}}, "structure_before_relaxing_made_from_the_r2scan_host": {"lattice_angstrom": [[10.716, 0.198, -0.135], [0.195, 10.856, 0.181], [-0.131, 0.181, 10.721]], "positions_angstrom": {"Hf1": [1.67, 3.96, 5.41], "Hf2": [6.84, 9.04, 3.73], "Hf3": [1.4, 0.49, 5.13], "Hf4": [10.37, 1.7, 2.47], "Hf5": [6.75, 5.89, 2.44], "Hf6": [5.94, 1.47, 8.75], "Hf7": [9.3, 11.17, 10.78], "Hf8": [10.06, 5.91, 7.61], "Hf9": [9.34, 3.9, 4.69], "Hf10": [2.89, 4.46, 9.14], "Hf11": [5.9, 4.32, 7.35], "Hf12": [2.96, 1.64, 7.52], "Hf13": [10.06, 9.2, 4.92], "Hf14": [5.26, 6.97, 9.06], "Hf15": [3.14, 9.58, 9.57], "Hf16": [7.66, 6.71, 5.67], "Hf17": [6.6, 9.41, 0.5], "Hf18": [2.44, 4.19, 1.81], "Hf19": [4.82, 9.37, 6.46], "Hf20": [9.97, 4.2, 0.06], "Hf21": [1.61, 8.99, 2.24], "Hf22": [10.19, 6.52, 2.88], "Hf23": [7.77, 9.19, 8.01], "Hf24": [6.88, 1.93, 2.2], "Hf25": [0.23, 10.12, 8.13], "Hf26": [4.4, 6.13, 4.87], "Hf27": [4.11, 7.13, 1.28], "Hf28": [2.0, 7.46, 6.84], "Hf29": [1.72, 1.21, 0.14], "Hf30": [8.98, 7.84, 10.76], "Hf31": [9.47, 2.66, 7.6], "Hf32": [4.57, 2.64, 4.63], "Hf33": [1.31, 6.86, 10.36], "Hf34": [4.22, 10.75, 2.73], "Hf35": [7.54, 0.67, 5.51], "O36": [5.91, 6.32, 6.53], "O37": [1.08, 9.46, 6.24], "O38": [8.3, 10.36, 4.19], "O39": [10.89, 7.74, 1.1], "O40": [1.42, 5.94, 8.25], "O41": [3.9, 3.96, 0.49], "O42": [8.36, 4.91, 6.44], "O43": [4.77, 8.72, 10.52], "O44": [1.63, 2.27, 1.87], "O45": [2.92, 12.92, 5.52], "O46": [9.86, 4.17, 8.78], "O47": [5.77, 6.01, 0.48], "O48": [3.08, 4.05, 3.8], "O49": [10.38, 2.18, 0.23], "O50": [2.34, 2.45, 9.4], "O51": [8.77, 2.79, 3.06], "O52": [10.02, 6.48, 9.68], "O53": [5.26, 10.09, 4.49], "O54": [4.22, 5.5, 7.98], "O55": [8.57, 6.46, 1.55], "O56": [6.48, 1.84, 4.32], "O57": [3.57, 8.38, 7.98], "O58": [6.67, 10.97, 7.29], "O59": [7.33, 10.84, 9.79], "O60": [0.13, 5.08, 4.43], "O61": [7.0, 8.8, 5.87], "O62": [0.42, 2.4, 4.34], "O63": [8.83, 2.14, 5.75], "O64": [1.35, 4.74, 10.56], "O65": [10.68, 10.97, 4.02], "O66": [6.36, 8.0, 1.96], "O67": [7.37, 2.75, 7.96], "O68": [8.59, 9.35, 1.06], "O69": [3.64, 8.67, 2.54], "O70": [2.53, 3.62, 7.25], "O71": [4.54, 1.8, 2.78], "O72": [8.55, 0.98, 1.52], "O73": [10.65, 4.05, 6.44], "O74": [2.51, 5.83, 5.66], "O75": [3.22, 0.0, 0.67], "O76": [6.55, 5.36, 8.98], "O77": [4.63, 5.95, 2.85], "O78": [8.79, 7.82, 4.11], "O79": [1.26, 8.44, 8.75], "O80": [4.18, 0.38, 8.78], "O81": [0.54, 10.55, 1.32], "O82": [3.32, 10.74, 6.54], "O83": [2.19, -0.24, 3.37], "O84": [8.21, 5.38, 3.88], "O85": [5.37, 4.34, 5.25], "O86": [2.31, 6.24, 1.68], "O87": [6.34, 3.89, 2.11], "O88": [6.27, 7.04, 4.18], "O89": [4.9, 2.24, 6.76], "O90": [5.87, 8.63, 8.04], "O91": [10.81, 4.87, 1.8], "O92": [6.27, 1.91, 0.17], "O93": [0.72, 1.14, 7.0], "O94": [8.09, 4.01, 0.23], "O95": [6.27, 10.57, 2.16], "O96": [10.72, 7.36, 6.23], "O97": [2.37, 8.43, 0.4], "O98": [3.75, 7.97, 5.53], "O99": [9.25, 10.14, 6.7], "O100": [8.51, 7.34, 7.49], "O101": [0.61, 8.02, 3.7], "O102": [9.55, 9.42, 9.36], "O103": [4.92, 3.32, 8.99], "O104": [7.22, 8.08, 9.89], "O105": [3.35, 6.57, 10.04], "O106": [1.63, 10.9, 9.43], "O107": [9.58, 1.03, 8.72], "Cd108": [5.94, 4.17, 10.67]}}, "gap_in_hse06_ev": 5.43, "gap_in_r2scan_ev": 4.33, "levels": [{"charges": "0/−1", "above_valence_edge_in_hse06_ev": 1.64, "below_conduction_edge_in_hse06_ev": 3.79, "above_valence_edge_in_r2scan_ev": 0.69, "notes_on_hse06": ["Here the spin changes on the atoms beside the Cd, and hardly on the Cd itself."]}, {"charges": "−1/−2", "above_valence_edge_in_hse06_ev": 1.0, "below_conduction_edge_in_hse06_ev": 4.43, "above_valence_edge_in_r2scan_ev": 0.34, "notes_on_hse06": ["Here the spin changes on the atoms beside the Cd, and hardly on the Cd itself."]}, {"charges": "0/−2", "above_valence_edge_in_hse06_ev": 1.32, "below_conduction_edge_in_hse06_ev": 4.11, "above_valence_edge_in_r2scan_ev": 0.51}], "vertical_levels": [{"from_charge": "−1", "to_charge": "−2", "above_valence_edge_in_hse06_ev": 2.89, "below_conduction_edge_in_hse06_ev": 2.54}], "states_in_hse06": [{"charge": "0", "unpaired_electrons": 0, "carriers": "on or beside the defect", "lowest_of_the_charges_tried_at_fermi_levels": "below 1.32 eV", "formation_energy_in_r2scan_ev": 10.24, "bonds_of_the_added_Cd": "O at 2.14, O at 2.22, O at 2.23, O at 2.30, O at 2.37, O at 2.43 Å", "new_bonds_between_anions": ["O76–O94 at 1.45 Å"], "other_minima": [{"uncorrected_energy_over_this_in_hse06_ev": 0.21, "unpaired_electrons": 0}, {"uncorrected_energy_over_this_in_hse06_ev": 0.28, "unpaired_electrons": 0}, {"uncorrected_energy_over_this_in_hse06_ev": 0.88, "unpaired_electrons": 2}], "unpaired_electrons_tried_in_either_method": [0, 2], "starts": {"HSE06": 4, "r²SCAN": 21}, "largest_force_ev_per_angstrom": 0.033, "relaxed_positions_of_atoms_that_moved_over_0.15_angstrom": {"Hf6": [6.08, 1.4, 8.85], "Hf11": [5.91, 4.15, 7.32], "Hf12": [3.28, 1.78, 7.5], "Hf14": [5.41, 6.89, 9.28], "Hf18": [2.17, 4.19, 1.82], "Hf20": [9.89, 4.32, -0.06], "Hf31": [9.64, 2.6, 7.53], "O36": [6.01, 6.14, 6.58], "O41": [3.52, 3.79, 0.45], "O42": [8.54, 4.95, 6.36], "O49": [10.22, 2.31, 0.22], "O50": [2.19, 2.46, 9.23], "O54": [4.5, 5.37, 8.29], "O55": [8.59, 6.34, 1.45], "O57": [3.47, 8.57, 7.95], "O59": [7.36, 10.65, 9.75], "O64": [1.16, 4.76, 10.51], "O70": [2.73, 3.73, 7.18], "O72": [8.6, 0.88, 1.63], "O76": [7.0, 5.27, 8.99], "O84": [8.35, 5.45, 3.82], "O87": [6.54, 3.87, 2.18], "O89": [5.07, 2.21, 6.55], "O92": [6.52, 1.71, 0.12], "O93": [0.53, 1.11, 6.97], "O94": [7.83, 4.53, -0.59], "O103": [4.78, 3.02, 8.81], "Cd108": [5.51, 3.94, 10.87]}}, {"charge": "−1", "unpaired_electrons": 1, "carriers": "on or beside the defect", "formation_energy_in_r2scan_ev": 10.94, "correction_included_in_hse06_ev": 0.12, "bonds_of_the_added_Cd": "O at 2.18, O at 2.23, O at 2.23, O at 2.32, O at 2.43, O at 2.55 Å", "atoms_with_most_spin": [{"atom": "O76", "spin": 0.63, "from_the_added_atom_angstrom": 2.3, "bonds": "Hf at 2.08, Hf at 2.15, Cd at 2.32 Å"}, {"atom": "O54", "spin": 0.37, "from_the_added_atom_angstrom": 2.9, "bonds": "Hf at 2.10, Hf at 2.12, Hf at 2.19 Å"}], "other_minima": [{"uncorrected_energy_over_this_in_hse06_ev": 0.19, "unpaired_electrons": 1}], "unpaired_electrons_tried_in_either_method": [1], "starts": {"HSE06": 4, "r²SCAN": 13}, "largest_force_ev_per_angstrom": 0.045, "relaxed_positions_of_atoms_that_moved_over_0.15_angstrom": {"Hf6": [6.14, 1.37, 8.85], "Hf11": [6.08, 4.27, 7.19], "Hf12": [3.47, 1.85, 7.3], "Hf14": [5.28, 7.05, 9.2], "Hf18": [2.23, 4.18, 1.74], "Hf19": [4.86, 9.47, 6.59], "Hf24": [7.26, 2.35, 1.88], "Hf26": [4.44, 6.29, 4.92], "Hf29": [1.81, 1.31, 0.04], "Hf32": [4.69, 2.83, 4.15], "Hf35": [7.12, 0.95, 5.4], "O38": [8.21, 10.43, 4.39], "O41": [3.59, 3.7, 0.33], "O42": [8.21, 4.84, 6.38], "O45": [3.05, 13.0, 5.44], "O46": [9.64, 4.15, 8.74], "O48": [2.96, 4.12, 3.65], "O49": [10.41, 2.17, 0.08], "O50": [2.32, 2.38, 9.12], "O51": [8.99, 2.91, 2.96], "O53": [5.32, 10.24, 4.61], "O54": [4.5, 5.35, 8.25], "O56": [6.52, 1.89, 3.78], "O59": [7.41, 10.67, 9.8], "O63": [8.66, 2.2, 5.67], "O64": [1.21, 4.68, 10.44], "O70": [2.66, 3.73, 7.13], "O71": [4.1, 1.8, 2.6], "O77": [4.58, 6.09, 2.91], "O80": [4.3, 0.32, 8.68], "O85": [5.17, 4.43, 5.31], "O87": [6.05, 3.96, 2.5], "O89": [5.3, 2.01, 6.04], "O92": [6.36, 1.79, 0.07], "O93": [0.42, 1.09, 6.92], "O94": [8.06, 3.81, 0.64], "O98": [3.77, 8.1, 5.6], "O99": [9.29, 9.94, 6.79], "O103": [4.86, 2.95, 8.41], "O106": [1.48, 10.88, 9.56], "Cd108": [5.59, 4.11, 10.69]}}, {"charge": "−2", "unpaired_electrons": 0, "lowest_of_the_charges_tried_at_fermi_levels": "above 1.32 eV", "formation_energy_in_r2scan_ev": 11.27, "correction_included_in_hse06_ev": 0.37, "bonds_of_the_added_Cd": "O at 2.19, O at 2.21, O at 2.23, O at 2.31, O at 2.38 Å", "unpaired_electrons_tried_in_either_method": [0], "starts": {"HSE06": 2, "r²SCAN": 8}, "largest_force_ev_per_angstrom": 0.019, "relaxed_positions_of_atoms_that_moved_over_0.15_angstrom": {"Hf6": [6.15, 1.41, 8.86], "Hf11": [6.12, 4.41, 7.37], "Hf12": [3.5, 1.87, 7.25], "Hf14": [5.37, 6.89, 9.25], "Hf15": [3.24, 9.77, 9.68], "Hf18": [2.28, 4.18, 1.71], "Hf19": [4.8, 9.48, 6.61], "Hf24": [7.25, 2.35, 1.91], "Hf26": [4.47, 6.25, 4.98], "Hf29": [1.75, 1.31, 0.01], "Hf31": [9.54, 2.55, 7.49], "Hf32": [4.71, 2.84, 4.17], "Hf35": [7.12, 0.96, 5.46], "O38": [8.18, 10.44, 4.42], "O41": [3.67, 3.78, 0.32], "O45": [3.04, 13.03, 5.41], "O46": [9.71, 4.1, 8.74], "O48": [2.99, 4.13, 3.63], "O50": [2.35, 2.37, 9.14], "O51": [8.99, 2.91, 2.98], "O53": [5.26, 10.19, 4.6], "O54": [4.38, 5.45, 8.14], "O56": [6.54, 1.88, 3.81], "O57": [3.36, 8.68, 8.0], "O59": [7.39, 10.7, 9.84], "O63": [8.66, 2.21, 5.67], "O64": [1.25, 4.68, 10.45], "O70": [2.62, 3.69, 7.12], "O71": [4.14, 1.81, 2.61], "O76": [6.72, 5.37, 9.0], "O77": [4.59, 6.12, 2.95], "O79": [1.04, 8.27, 8.7], "O80": [4.32, 0.37, 8.67], "O82": [3.28, 10.89, 6.57], "O85": [5.14, 4.39, 5.42], "O87": [6.08, 3.97, 2.57], "O89": [5.26, 1.89, 6.02], "O90": [5.79, 8.52, 8.11], "O92": [6.36, 1.81, 0.08], "O93": [0.41, 1.06, 6.91], "O94": [8.07, 3.81, 0.68], "O98": [3.79, 8.05, 5.66], "O99": [9.27, 9.93, 6.81], "O103": [4.87, 3.01, 8.42], "O106": [1.5, 10.82, 9.55], "Cd108": [5.69, 4.13, 10.66]}}]}